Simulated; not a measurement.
{"formula": "Ni5PtAl6", "space_group": "Cmmm", "property": "Bader charges", "method": {"name": "r²SCAN, with Bader's analysis of the density", "program": "our DFT code", "known_error": "In our tests on over 100 crystals, our DFT code's and VASP's mean charges of an element differed by 0.01 e in the median, and by about 0.3 e at most, in perchlorates, where our DFT code's match a calculation with all the electrons."}, "notes": ["Sites are numbered by element in the order of the structure's list, and are given only where an element's atoms differ by 0.05 e or more.", "A Bader charge is not an oxidation state: in a salt it's usually smaller, and in an alloy it also counts how the atoms share the space.", "Our own script averages the atoms' charges, and gives any maximum of the density on a bond between two like atoms of a non-metal or metalloid to those atoms.", "Electrons between the atoms, as in an electride, count as an atom's unless the density has a maximum there.", "The values leave out spin–orbit coupling."], "structure": {"cell": {"a": 4.098, "b": 12.3, "c": 5.819}, "sites": [["Ni", "2a", 0, 0, 0], ["Ni", "4i", 0, 0.3354, 0], ["Ni", "4j", 0, 0.3342, 0.5], ["Pt", "2d", 0, 0, 0.5], ["Al", "4l", 0, 0.5, 0.2382], ["Al", "8n", 0, 0.1714, 0.2448]], "relaxed_in": "r²SCAN", "starting_structure": "a calculated one from the Alexandria database"}, "values": {"mean_charges_e": {"Ni": -1.69, "Pt": -3.03, "Al": 1.91}, "charges_of_unlike_sites_e": {"Ni1": -1.48, "Ni2": -2.02, "Ni3": -1.45, "Al1": 1.98, "Al2": 1.87}, "mean_basin_volumes_Å3": {"Ni": 17.3, "Pt": 25.7, "Al": 5.7}}, "ground_state": {"method": "r²SCAN", "program": "our DFT code", "energy_above_hull_meV_per_atom": 20, "magnetic_order": "none"}, "run_times": {"this_property": ["Our DFT code, r²SCAN single point with Bader charges (12 atoms, 576 k-points): 56 s on 4 vCPUs (AMD EPYC)."]}}